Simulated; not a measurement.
{"material": "CaNiGe2", "space_group": "Cmcm (63)", "method": "Plane-wave PAW DFT in our DFT code, on a perfect, fully ordered crystal, which may really be disordered, or stable only at another pressure or temperature. The main method, r²SCAN, relaxed it at 0 K within its space group, and searched its primitive cell for a lower electronic or magnetic state. Its Fermi surface is in r²SCAN, PBEsol, LAK (the meta-GGA of Lebeda, Aschebrock and Kümmel), HSE06 and r²SCAN with spin–orbit coupling, all from that structure and any moments, with no further search. Spin–orbit coupling is left out unless it's named. The interpolated bands were cut into sheets at a row of energies, for a thermal mean at 295 K, and Chambers's formula was summed over the electrons' semiclassical orbits on them, without magnetic breakdown. Except in any section on phonons, the scattering isn't calculated. Every state is assumed to have either the same mean free path λ or the same relaxation time, whose size then cancels from the weak-field Hall coefficient. In r²SCAN, LAK and r²SCAN with spin–orbit coupling the sheets are the program's coarser ones, since the run with the usual ones failed. The Hall tensors for assumed scattering in r²SCAN, LAK and r²SCAN with spin–orbit coupling, at 295 K, and any bands' parts of them, come instead from further runs, in which our own code summed the weak-field limit of Chambers's formula over the sheets' triangles, with no orbits. Those sheets were cut at the usual accuracy, though in LAK and r²SCAN with spin–orbit coupling without the program's optional refinement.", "definitions": "The Hall tensor R is that of E = (R B) × J, and is negative for electrons. Its mean is a third of its trace. The Hall density is 1/|eR|, from that mean, and counts the carriers only for a single round pocket. ρλ is the resistivity times an equal path, and its mean is that of the mean conductivity. The Hall mobility is the size of the mean R over the mean resistivity, so in an anisotropic metal it mixes directions. It's left out where the anisotropy is extreme, or puts it above the mobility for every choice of axes. The ballistic conductance is per area of the named plane. x lies along a, y in the plane of a and b, and z at right angles to both.", "tests": "Our tests, as shares of a Hall tensor's largest component (or of 0.5e-10 m³/C, if that is more), for assumed scattering: in the main method, finer meshes and sheets moved about 4,000 metals' tensors at 0 K by a median 0.3%, about one in 100 by over 10%, and the worst by 56%. Our own sum over the triangles stands in for the orbits where the usual sheets failed, where ρλ differs over tenfold between directions, or where the tensors at 0 and 295 K lie very far apart. In PBEsol, VASP with BoltzTraP2 repeated 131 cells of up to 8 atoms within a median 2.5% for equal paths and 5% for equal times, though a tenth were over about 20% off, and the worst 73%. The finer settings moved the mean transverse magnetoresistance at 100 T nm by a median 0.3% of itself and up to 20%, where it's over 0.001%. HSE06's k-mesh is twice as coarse as the others', and neither it nor the phonons' meshes were tested.", "lab_check": "Our Hall coefficients missed their lab check, which was fixed beforehand for equal paths. In 15 nonmagnetic compounds at room temperature, two of them silicides and none an aluminide, the main method's differed from the measured ones by a median 59%, with one sign wrong, and 5 of 14 elements' signs were wrong too. For equal times the compounds' differed by 57%, with no sign wrong. With the phonons' own scattering they differed by 39%, with no sign wrong, in the 14 that gave a value. Most of the measurements are of films or were read off figures, and three doubtful ones were left out. Other studies of three of our worst misses, which we looked for only afterwards, differ from those used by up to tenfold and lie nearer to ours, so these figures may overstate our errors up to twofold.", "series": ["Crystals in Cmcm with 2+2 Ge, 2 Ni and 2 X in the primitive cell: Hall coefficients"], "doubts": ["Some of these results are doubtful; see the notes after them."], "with_the_phonons'_scattering": "Its phonons weren't calculated, so its stability is unchecked too.", "Hall_coefficient_at_295_K_for_assumed_scattering_1e-10_m3_C": {"r²SCAN": {"equal_mean_free_paths": {"field along a": 2.56, "field along b": -0.759, "field along c": 1.89, "mean": 1.23}, "equal_relaxation_times": {"field along a": 2.71, "field along b": 0.328, "field along c": 0.956, "mean": 1.33}}, "PBEsol": {"equal_mean_free_paths": {"field along a": 2.48, "field along b": -0.584, "field along c": 2.28, "mean": 1.39}, "equal_relaxation_times": {"field along a": 2.67, "field along b": 0.283, "field along c": 1.3, "mean": 1.42}}, "LAK": {"equal_mean_free_paths": {"field along a": 2.6, "field along b": 0.105, "field along c": 1.74, "mean": 1.48}, "equal_relaxation_times": {"field along a": 2.31, "field along b": 0.437, "field along c": 0.789, "mean": 1.18}}, "HSE06": {"equal_mean_free_paths": {"field along a": 3.27, "field along b": 0.137, "field along c": 1.4, "mean": 1.6}, "equal_relaxation_times": {"field along a": 2.67, "field along b": 0.421, "field along c": 0.975, "mean": 1.36}}, "r²SCAN with spin–orbit coupling": {"equal_mean_free_paths": {"field along a": 2.55, "field along b": -0.837, "field along c": 2.1, "mean": 1.27}, "equal_relaxation_times": {"field along a": 2.7, "field along b": 0.226, "field along c": 1.13, "mean": 1.35}}}, "its_mean_for_equal_paths": {"sign": "All 5 methods with a value have it positive, though they share that assumption.", "range_across_methods_1e-10_m3_C": 0.37, "as_percent_of_their_mean_size": 27.0}, "from_that_mean": {"r²SCAN": {"sign": "as of holes", "Hall_density_1e22_per_cm3": 5.07, "Hall_density_per_atom": 0.924, "Hall_mobility_for_each_nm_of_path_cm2_V_s": 0.908}, "PBEsol": {"sign": "as of holes", "Hall_density_1e22_per_cm3": 4.48, "Hall_density_per_atom": 0.817, "Hall_mobility_for_each_nm_of_path_cm2_V_s": 1.06}, "LAK": {"sign": "as of holes", "Hall_density_1e22_per_cm3": 4.21, "Hall_density_per_atom": 0.767, "Hall_mobility_for_each_nm_of_path_cm2_V_s": 1.07}, "HSE06": {"sign": "as of holes", "Hall_density_1e22_per_cm3": 3.89, "Hall_density_per_atom": 0.709, "Hall_mobility_for_each_nm_of_path_cm2_V_s": 1.16}, "r²SCAN with spin–orbit coupling": {"sign": "as of holes", "Hall_density_1e22_per_cm3": 4.92, "Hall_density_per_atom": 0.895, "Hall_mobility_for_each_nm_of_path_cm2_V_s": 0.93}}, "by_band_in_r²SCAN_for_equal_paths": {"about": "The bands near the Fermi level, upwards in energy, but for those with next to no part. Two that a screw axis sticks together on a face of the zone count as one.", "bands": [{"percent_of_the_conductivity": 0.1, "part_of_the_mean_Hall_coefficient_1e-10_m3_C": 0.051}, {"percent_of_the_conductivity": 60.2, "part_of_the_mean_Hall_coefficient_1e-10_m3_C": 2.0}, {"percent_of_the_conductivity": 39.7, "part_of_the_mean_Hall_coefficient_1e-10_m3_C": -0.82}]}, "magnetoresistance": {"about": "The rise of the resistivity in a field, in % and to no finer than 0.001, for equal paths. It depends only on the field times the path. A mean is over fields and currents along x, y and z. These values have no lab check.", "transverse_mean": {"r²SCAN": {"100 T nm": 2.1, "1000 T nm": 44.0}, "PBEsol": {"100 T nm": 2.2, "1000 T nm": 49.0}, "LAK": {"100 T nm": 1.9, "1000 T nm": 39.0}, "HSE06": {"100 T nm": 1.8, "1000 T nm": 37.0}, "r²SCAN with spin–orbit coupling": {"100 T nm": 2.0, "1000 T nm": 44.0}}, "longitudinal_mean": {"r²SCAN": {"100 T nm": 1.0, "1000 T nm": 15.0}, "PBEsol": {"100 T nm": 1.1, "1000 T nm": 17.0}, "LAK": {"100 T nm": 0.89, "1000 T nm": 13.0}, "HSE06": {"100 T nm": 0.82, "1000 T nm": 13.0}, "r²SCAN with spin–orbit coupling": {"100 T nm": 0.88, "1000 T nm": 14.0}}, "in_r²SCAN_at_100_T_nm": {"field along x": {"current along x": 0.81, "current along y": 4.4, "current along z": 1.0}, "field along y": {"current along x": 1.3, "current along y": 1.8, "current along z": 0.9}, "field along z": {"current along x": 1.3, "current along y": 3.8, "current along z": 0.4}}}, "Fermi_surface": {"r²SCAN": {"rho_lambda_1e-16_ohm_m2": {"along a": 13.6, "along b": 19.2, "along c": 10.4, "mean": 13.5}, "mean_speed_1e5_m_s": 6.6, "ballistic_conductance_1e15_S_m2": {"(001)": 0.655, "(100)": 0.544, "(010)": 0.426, "(110)": 0.545, "(101)": 0.602, "(011)": 0.645, "(111)": 0.599}}, "PBEsol": {"rho_lambda_1e-16_ohm_m2": {"along a": 13.0, "along b": 19.0, "along c": 10.1, "mean": 13.1}, "mean_speed_1e5_m_s": 6.26, "ballistic_conductance_1e15_S_m2": {"(001)": 0.679, "(100)": 0.567, "(010)": 0.436, "(110)": 0.567, "(101)": 0.625, "(011)": 0.67, "(111)": 0.622}}, "LAK": {"rho_lambda_1e-16_ohm_m2": {"along a": 14.1, "along b": 18.8, "along c": 10.9, "mean": 13.9}, "mean_speed_1e5_m_s": 6.75, "ballistic_conductance_1e15_S_m2": {"(001)": 0.632, "(100)": 0.526, "(010)": 0.43, "(110)": 0.529, "(101)": 0.582, "(011)": 0.624, "(111)": 0.579}}, "HSE06": {"rho_lambda_1e-16_ohm_m2": {"along a": 14.3, "along b": 18.4, "along c": 10.9, "mean": 13.9}, "mean_speed_1e5_m_s": 8.34, "ballistic_conductance_1e15_S_m2": {"(001)": 0.629, "(100)": 0.524, "(010)": 0.43, "(110)": 0.529, "(101)": 0.573, "(011)": 0.624, "(111)": 0.571}}, "r²SCAN with spin–orbit coupling": {"rho_lambda_1e-16_ohm_m2": {"along a": 13.7, "along b": 19.5, "along c": 10.5, "mean": 13.7}, "mean_speed_1e5_m_s": 6.55, "ballistic_conductance_1e15_S_m2": {"(001)": 0.651, "(100)": 0.541, "(010)": 0.42, "(110)": 0.541, "(101)": 0.598, "(011)": 0.641, "(111)": 0.595}}}, "at_0_K": {"Hall_coefficient_1e-10_m3_C": {"r²SCAN": {"equal_mean_free_paths": {"field along a": 2.19, "field along b": -0.834, "field along c": 1.89, "mean": 1.08}, "equal_relaxation_times": {"field along a": 2.62, "field along b": 0.327, "field along c": 0.852, "mean": 1.27}}}, "largest_change_of_a_component_with_finer_meshes_and_sheets_in_r²SCAN": {"equal_mean_free_paths": {"1e-10_m3_C": 0.006, "percent_of_the_largest_component": 0.3}, "equal_relaxation_times": {"1e-10_m3_C": 0.009, "percent_of_the_largest_component": 0.3}}}, "copper_calculated_likewise": {"Hall_coefficient_at_295_K_1e-10_m3_C": {"with_the_phonons'_scattering": {"r²SCAN": -0.399, "PBEsol": -0.389, "RPBE": -0.477}, "equal_mean_free_paths": {"r²SCAN": -0.357, "PBEsol": -0.358, "LAK": -0.35, "HSE06": -0.375}, "equal_relaxation_times": {"r²SCAN": -0.452, "PBEsol": -0.453, "LAK": -0.444, "HSE06": -0.472}}, "transverse_magnetoresistance_at_100_T_nm_percent": {"r²SCAN": 0.027, "PBEsol": 0.027, "LAK": 0.027, "HSE06": 0.028}}, "structure_in_r²SCAN": {"conventional_cell": {"lengths_A": [4.2125, 17.0667, 4.0529], "angles_deg": [90.0, 90.0, 90.0]}, "primitive_vectors_A": [[2.1063, -8.5333, 0.0], [2.1063, 8.5333, 0.0], [0.0, 0.0, 4.0529]], "fractional_sites": [["Ca", 0.8915, 0.1085, 0.25], ["Ca", 0.1085, 0.8915, 0.75], ["Ni", 0.6789, 0.3211, 0.25], ["Ni", 0.3211, 0.6789, 0.75], ["Ge", 0.543, 0.457, 0.25], ["Ge", 0.457, 0.543, 0.75], ["Ge", 0.2496, 0.7504, 0.25], ["Ge", 0.7504, 0.2496, 0.75]]}, "notes_on_the_results": {"doubts": ["In HSE06 the program warned of a possible lower state, with a gap or unpaired spins, though true metals can get that warning too. None was searched for.", "For a field along at least one axis, the Hall coefficient's sign depends on the scattering."]}, "run_times": ["r²SCAN relaxation of the crystal, with a search for lower electronic states, in our DFT code (8 atoms): 240 s on 32 vCPUs (AMD EPYC).", "r²SCAN Fermi sheets at 295 K, with their orbits in a magnetic field, in our DFT code, in which at least one calculation stopped for want of memory: 173 s on 16 vCPUs (Intel Xeon).", "r²SCAN Fermi sheets at 295 K, with their orbits in a magnetic field, in our DFT code (8 atoms): 128 s on 16 vCPUs (Intel Xeon).", "r²SCAN Fermi sheets at 0 K, with their orbits in a magnetic field, in our DFT code, 2 runs (8 atoms): 49 to 87 s each on 16 vCPUs (AMD EPYC, Intel Xeon).", "PBEsol Fermi sheets at 295 K, with their orbits in a magnetic field, in our DFT code (8 atoms): 320 s on 16 vCPUs (Intel Xeon).", "LAK Fermi sheets at 295 K, with their orbits in a magnetic field, in our DFT code, in which at least one calculation stopped for want of memory: 106 s on 16 vCPUs (Intel Xeon).", "LAK Fermi sheets at 295 K, with their orbits in a magnetic field, in our DFT code (8 atoms): 41 s on 16 vCPUs (AMD EPYC).", "HSE06 Fermi sheets at 295 K, with their orbits in a magnetic field, in our DFT code (8 atoms): 456 s on 16 vCPUs (Intel Xeon).", "r²SCAN with spin–orbit coupling Fermi sheets at 295 K, with their orbits in a magnetic field, in our DFT code, in which at least one calculation stopped for want of memory: 259 s on 16 vCPUs (Intel Xeon).", "r²SCAN with spin–orbit coupling Fermi sheets at 295 K, with their orbits in a magnetic field, in our DFT code (8 atoms): 80 s on 16 vCPUs (AMD EPYC).", "r²SCAN Fermi sheets at 295 K, for the sum over their triangles, in our DFT code (8 atoms): 224 s on 16 vCPUs (AMD EPYC).", "LAK Fermi sheets at 295 K, for the sum over their triangles, in our DFT code (8 atoms): 58 s on 16 vCPUs (AMD EPYC).", "r²SCAN with spin–orbit coupling Fermi sheets at 295 K, for the sum over their triangles, in our DFT code (8 atoms): 236 s on 16 vCPUs (Intel Xeon)."]}